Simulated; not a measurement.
{"formula": "Na3Cd2IrO6", "space_group": "C2/m", "property": "a calculation that gave no result", "of": {"calculation": "magnetocrystalline anisotropy", "settings": {"functional": "r2SCAN", "self-consistent": false}}, "method": {"name": "magnetocrystalline anisotropy, for the crystal as relaxed in r²SCAN", "program": "dft"}, "notes": ["The remaining notes are on the crystal's structure and ground state.", "Without a U, r²SCAN can turn an insulating oxide or halide with moments into a metal.", "The magnetic orders were compared without spin–orbit coupling, which is strong on Ir, and can change which is lowest.", "r²SCAN can give a metal moments that are too large, or that the real one lacks, and can choose the wrong order."], "caution": "The crystal's structure or ground state is in some doubt; see the notes after the results.", "structure": {"cell": {"a": 5.685, "b": 9.835, "c": 5.648, "beta": 110.46}, "sites": [["Na", "2a", 0, 0, 0], ["Na", "4g", 0, 0.3322, 0], ["Cd", "4h", 0, 0.1685, 0.5], ["Ir", "2d", 0, 0.5, 0.5], ["O", "4i", 0.2833, 0, 0.7046], ["O", "8j", 0.2168, 0.3535, 0.7172]], "relaxed_in": "r²SCAN", "starting_structure": "a measured one from the Crystallography Open Database"}, "ground_state": {"method": "r²SCAN", "program": "dft", "energy_above_hull_meV_per_atom": 17, "magnetic_order": "antiferromagnetic"}, "notes_on_the_results": {"notes": ["The anisotropy is not settled, since second variation couldn't be solved, and self-consistent runs alone aren't made for an order of so low a symmetry. The finest k-mesh has 147 points, with a smearing of 0.1 eV.", "The remaining notes are on the crystal's structure and ground state.", "Spin–orbit coupling takes the ground state's density of states at the Fermi level from 0.08 to 0.14 per eV per atom.", "By the formula's charges, its Ir has four 5d electrons, and in an octahedron spin–orbit coupling usually leaves such an ion with no moment (J = 0). So the real crystal may well have no moments on Ir, and no order of them. In our tests K₂OsBr₆ and Ba₂YIrO₆ kept their moments even with the coupling, though both are really non-magnetic (Warzanowski et al., doi:10.1103/PhysRevB.108.125120, 2023; and Hammerath et al., arXiv:1707.06027, 2017)."]}, "run_times": {"this_calculation": ["r²SCAN single point with force-theorem magnetic anisotropy, stopped by an error (24 atoms, 147 k-points, spin-polarised): 79 s on 16 vCPUs (AMD EPYC).", "r²SCAN single point (24 atoms, 147 k-points, spin-polarised): 42 s on 16 vCPUs (AMD EPYC).", "pymatgen, Ewald sums of magnetic dipoles: 2 s on 4 vCPUs (Intel Xeon).", "Together these used 32 vCPU-minutes."]}}